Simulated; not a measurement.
{"formula": "RbRhPuS3", "space_group": "P2_1/m", "property": "band gap", "method": {"name": "HSE06, without phonons or spin–orbit coupling", "program": "dft", "known_error": "In our tests HSE06 left no gap in two magnets that are measured to have one of about 1 eV or more."}, "notes": ["The calculation keeps the crystal's symmetry, so it could miss a gap that needs orbitals or charges to order, or atoms to pair.", "Spin–orbit coupling, which is left out, can open a gap in a partly filled 4d or 5d shell.", "The remaining notes are on the crystal's structure and ground state.", "A partly filled 5f shell has several states in r²SCAN, and a calculation can end in one that is up to 0.1 eV per atom above the lowest, with another gap and another ranking of the magnetic orders.", "r²SCAN puts the filled 5f levels of plutonium too high and the empty ones too low, which can close a gap.", "r²SCAN+rVV10 can give a metal moments that are too large, or that the real one lacks, and can choose the wrong order."], "caution": "The crystal's structure or ground state is in some doubt; see the notes after the results.", "structure": {"cell": {"a": 8.825, "b": 4.039, "c": 9.251, "beta": 107.95}, "sites": [["Rb", "2e", 0.2004, 0.25, 0.2409], ["Rh", "2e", 0.08, 0.25, 0.5905], ["Pu", "2e", 0.6762, 0.25, 0.1513], ["S", "2e", 0.1257, 0.25, 0.8604], ["S", "2e", 0.5382, 0.25, 0.8429], ["S", "2e", 0.8117, 0.25, 0.4592]], "relaxed_in": "r²SCAN+rVV10", "starting_structure": "a calculated one from the Alexandria database"}, "values": {"band_gap_eV": 0.0}, "ground_state": {"method": "r²SCAN+rVV10", "program": "dft", "energy_above_hull_meV_per_atom": 120, "band_gap_eV": 0.0, "band_gap_with_spin_orbit_eV": 0.0, "magnetic_order": "antiferromagnetic"}, "notes_on_the_results": {"notes": ["The remaining notes are on the crystal's structure and ground state.", "The ground state's moments on plutonium are the spins alone, without the orbital moments that spin–orbit coupling brings. The real moments on plutonium, and their order, may be quite different, or they may vanish."]}, "run_times": {"this_property": ["HSE06 single point with band energies, 4 runs (24 atoms, 30 k-points, bands at 11 k-points, spin-polarised): 36 min to 1.9 h each on 32 vCPUs (Intel Xeon), summing to 4.3 h.", "PBEsol+U single point, 7 runs (24 atoms, 6 k-points, spin-polarised): 30 s to 2.0 min each on 4 vCPUs, summing to 6.8 min.", "PBEsol+U search for the lowest filling of the orbitals (24 atoms, 6 k-points, spin-polarised, light settings): 67 s on 4 vCPUs (AMD EPYC).", "Together these used 137 vCPU-hours."]}}